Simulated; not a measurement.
{"formula": "MgIr6P4", "space_group": "P-6m2", "property": "optical response and colour of a metal", "method": {"name": "r²SCAN", "program": "dft", "known_error": "In our tests on 21 metals, its reflectance near 633 nm missed the measured one by 4 percentage points in the median, but by 19 to 28 in copper, TiN and AuAl₂, and in an earlier test by 38 in VN."}, "notes": ["The spectrum is that of independent particles, without local fields or spin–orbit coupling. The free electrons' damping isn't calculated, but taken as 0.1 eV. The transitions between bands are smeared by 0.1 eV, and their lifetimes, which would smooth peaks and dips, are left out.", "A reflectance is a flat surface's at normal incidence, and the colour is that of its mirror reflection in daylight. They and ε are means over polarisations. The film is free-standing and has that mean ε, and the sunlight is AM1.5G. The sphere is far smaller than the wavelength, and a value for a range is a mean over photon energy. The dip is the lowest clear local minimum from 390 to 750 nm, and its place is only rough.", "The lowest plasmon is taken as the first energy at which ε₁ rises through zero with an ε₂ under 2, or under 5 if that zero is sharp."], "structure": {"cell": {"a": 7.008, "c": 3.649}, "sites": [["Mg", "1a", 0, 0, 0], ["Ir", "3j", 0.5311, 0.4689, 0], ["Ir", "3k", 0.1896, 0.8104, 0.5], ["P", "1c", "1/3", "2/3", 0], ["P", "3k", 0.8146, 0.1854, 0.5]], "relaxed_in": "r²SCAN", "starting_structure": "a calculated one from the Alexandria database"}, "values": {"unscreened_plasma_energy_of_free_electrons_eV": 2.75, "least_unscreened_plasma_energy_over_polarisations_eV": 2.53, "polarisation_of_plasmon_and_onset": "along c", "lowest_plasmon_eV": null, "interband_onset_eV": null, "reflectance_percent": {"450 nm": 45, "550 nm": 48, "633 nm": 42, "650 nm": 41}, "permittivity_at_633_nm": {"ε1": 14, "ε2": 12}, "dip_in_reflectance": {"wavelength_nm": 700, "reflectance_percent": 41}, "interband_ε2": {"0.5 eV": 38, "0.75 eV": 31, "1 eV": 22, "1.25 eV": 15, "1.5 eV": 14, "2 eV": 12, "3 eV": 18, "5 eV": 11}, "colour_CIELAB": {"L*": 74, "a*": -5, "b*": 1, "C*": 5}, "sunlight_absorbed_by_an_opaque_piece_percent": 53, "daylight_through_a_10_nm_film_percent": 24, "width_of_hyperbolic_range_eV": 0.0, "absorption_of_a_small_sphere_in_water_um2_per_um3": {"400 to 700 nm": 9.0, "700 to 1350 nm": 5.8}, "mean_interband_ε2_from_800_to_2500_nm": 23}, "ground_state": {"method": "r²SCAN", "program": "dft", "energy_above_hull_meV_per_atom": 113, "magnetic_order": "none"}, "notes_on_the_results": {"notes": ["The free electrons' plasma energy is 2.75 eV (2.5 across c and 3.2 along c). The plasmon is given for light polarised along c, where the crystal conducts best. That polarisation's ε₁ first rises through zero at 0.79 eV, but with an ε₂ of 22 that is too damped to count as a plasmon. That polarisation has no plasmon up to 24 eV.", "Up to 8 eV, the mean ε₂ of the transitions between bands has a local peak of 20 at 2.4 eV. For light polarised along c, the ε₂ of the transitions between bands is already over 1 at 0.3 eV, the lowest energy that is looked at, so no onset is given.", "At 633 nm, depending on the polarisation, it reflects 43% across c and 39% along c, a contrast of 4 points.", "The absorption of a small sphere of it in water has no strong, clear peak between 0.5 and 5 eV, but rises to 40 μm² per μm³ by 5 eV. The sphere's plasmon needs ε₁ near −3.5 and a small ε₂.", "From 6.93 eV to 7.33 eV, ε₁ is negative for one polarisation and positive for another, and that is the widest of several such stretches. But to count as hyperbolic it has to be larger in size than ε₂ in both, and no such range is 0.05 eV wide. Within that stretch it comes nearest at 7.04 eV, where ε is −0.47 + 9.5i across c and 0.89 + 10i along c."]}, "run_times": {"this_property": ["r²SCAN single point with independent-particle optics (11 atoms, 432 k-points, 147 bands, k·p interpolation between the k-points): 1.8 min on 4 vCPUs (Intel Xeon)."]}}